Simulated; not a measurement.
{"material": "amorphous SiO₂/largely crystalline HfO₂ with an oxide layer of 50% Ca and 50% U", "family": "dipole layers between amorphous silica and largely crystalline hafnia", "design": {"dopant": "U", "codopant": "Ca", "share": 50}, "added_cations_1e14_per_cm2": {"Ca": 3.63, "U": 3.63}, "method": "Learned potentials made this structure. NEP89 quenched the two films, and PET-MAD relaxed them, and then, with every mass set to 25 u, melted the middle of the stack at 5000 K, held it at 3200 K for 4.5 ps, cooled it to 1400 K in 9 ps and then to 100 K, and relaxed it. r²SCAN at 500 eV (PAW, Γ point, dipole correction) then relaxed it for up to 12 steps, towards 0.12 eV/Å. Atoms tagged 0 stayed where the potentials put them, and those tagged 2 moved as one body. The undoped stacks' and crystalline oxides' values were calculated beforehand in the DFT code, with the same PAW files. A threshold shift is the vacuum step of a blank, which is the same stack with a layer of HfO₂, less this stack's.", "check_against_measurements": "This method missed its check: for six elements, differences between mean shifts were 0.32 V off, where 0.25 was allowed and predicting no change gives 0.44. That supports a large change's direction, and not its size. The other quantities are unchecked. No measured shift was compared for Ca. No measured shift was compared for U.", "limits": "There is no silicon channel, gate metal or fixed charge, and the layer was put at the interface by hand. The potentials have no explicit long-range electrostatics. PET-MAD's energies favour large dipoles more than r²SCAN's do, so it probably exaggerates differences between layers. The slab's free faces can set its gap. The melt's height is fixed by an assumed volume for each oxide, which the added thickness mostly repeats.", "note": "This is one small glass. Its step scatters from glass to glass by 0.6 to 1.2 V, depending on the layer, so only the mean of many is a prediction. A state's shares are as the DFT code divides it among the atoms, and another division would give other shares.", "zero_of_the_shifts": "The blank only adds HfO₂ to HfO₂, which should shift nothing, yet its vacuum step lies 0.26 ± 0.05 V from that of the stack with no layer, for an unknown cause. So the zero of these shifts is unsure by about that much, and those from the blank were mostly more negative than the measured ones.", "threshold_shift_of_all_cells_V": {"mean": -0.321, "standard_error": 0.074, "cells": 124, "mean_from_the_stack_with_no_layer": -0.041}, "r2SCAN": {"vacuum_step_hafnia_less_silica_eV": -2.123, "slab_gap_eV": 1.862, "highest_filled_state_shares": {"Si": 0.03, "O": 0.93, "Hf": 0.0, "Ca": 0.02, "U": 0.02}, "lowest_empty_state_shares": {"Si": 0.0, "O": 0.09, "Hf": 0.0, "Ca": 0.0, "U": 0.91}, "threshold_shift_V": 0.041, "largest_force_left_eV_per_angstrom": 0.505, "dopants": {"Ca": {"effective_coordination_number": 4.95, "oxygen_bond_angstrom": 2.343, "share_of_its_oxygens_on_Si": 0.33, "share_of_its_oxygens_on_Hf": 0.78}, "U": {"effective_coordination_number": 4.3, "oxygen_bond_angstrom": 1.997, "share_of_its_oxygens_on_Si": 0.33, "share_of_its_oxygens_on_Hf": 0.39}}, "Si_O_Si_bridges": 41, "oxygens_on_one_Si": 14, "O_O_bonds": 0}, "structure_from_the_learned_potentials": {"cell_angstrom": [10.5, 10.5, 30.0], "elements": "Si Si Si O O Si O Si O O O O O Si O Si O Si O O O Si O O Si O O O O O Si Si Si O Si Si O Si O O O O Si O Si O O O O O Si Si O O O Si Si O O O Si O O Si O O O O O O O O Hf O O O Hf O O O O O O O O O O O Hf Hf O O O O Hf O Hf Hf Hf Hf Hf O O O O Hf O Hf O Hf Hf O O O O Hf O O Hf O Hf Hf Hf O O Hf Hf O Hf Hf O O O O Hf O O O O O O O O O O Ca O O O O Ca O O O O U U U O O O O O Ca U O Ca O", "tags": "100000100111101010100010000011111100110000011010001111111110111101101000122212212212222111111221112121211212122211211122211221112212212111221221111111111111111111111111", "positions_angstrom": [[3.848, 6.251, 12.075], [4.351, 6.326, 9.028], [2.448, 8.462, 8.179], [2.838, 4.144, 6.339], [7.627, 9.33, 5.481], [5.653, 1.527, 7.928], [5.132, 0.79, 9.242], [7.677, 0.293, 6.175], [6.146, 0.677, 6.609], [0.256, 5.224, 17.534], [6.956, 8.439, 11.24], [3.681, 6.472, 10.475], [8.602, 2.099, 12.543], [7.079, 5.138, 6.281], [2.477, 6.161, 12.916], [1.261, 4.443, 6.588], [0.698, 6.037, 10.236], [0.442, 7.311, 6.529], [4.451, 9.475, 10.956], [1.574, 8.473, 6.795], [0.241, 3.421, 5.787], [9.214, 2.897, 6.104], [9.54, 4.056, 10.017], [8.537, 1.519, 5.444], [8.112, 7.9, 6.111], [5.745, 7.101, 8.869], [7.882, 7.853, 7.732], [10.353, 6.924, 7.98], [1.54, 3.418, 10.667], [0.892, 2.776, 14.705], [0.164, 7.425, 9.522], [9.359, 1.135, 11.476], [8.539, 8.629, 11.603], [9.527, 8.282, 10.337], [7.291, 6.694, 8.721], [4.309, 4.074, 7.017], [5.918, 9.905, 13.115], [3.994, 4.447, 15.628], [3.362, 9.729, 8.527], [4.557, 2.524, 7.329], [8.149, 4.062, 5.719], [8.451, 0.153, 7.593], [8.473, 1.536, 8.462], [8.627, 10.244, 11.95], [3.882, 0.001, 9.854], [7.405, 5.312, 7.873], [1.393, 8.455, 9.403], [3.285, 7.091, 8.093], [7.002, 2.208, 8.531], [9.685, 7.836, 5.677], [5.534, 8.818, 11.983], [8.619, 5.016, 10.978], [8.09, 6.283, 10.066], [2.773, 1.036, 10.407], [2.592, 2.014, 12.823], [2.304, 2.12, 14.454], [1.868, 1.957, 11.384], [9.036, 1.247, 9.917], [1.015, 8.55, 14.932], [4.376, 4.826, 8.452], [1.837, 5.005, 17.614], [7.29, 4.341, 11.546], [2.386, 6.254, 18.603], [0.608, 4.441, 9.778], [0.984, 4.418, 8.208], [0.442, 1.221, 11.651], [4.858, 7.455, 12.563], [9.368, 2.627, 7.702], [3.593, 3.035, 14.941], [7.318, 6.586, 5.546], [1.026, 5.926, 5.951], [5.529, 4.662, 6.091], [1.382, 10.096, 20.397], [3.832, 6.433, 22.733], [6.319, 1.187, 24.492], [3.832, 9.932, 22.735], [6.429, 2.681, 20.486], [6.361, 6.433, 22.535], [1.114, 6.429, 22.556], [8.089, 4.426, 17.126], [6.318, 4.684, 24.49], [3.519, 1.179, 24.553], [5.155, 1.108, 20.901], [8.759, 8.181, 24.556], [1.073, 4.68, 24.512], [6.319, 8.189, 24.485], [9.088, 2.926, 22.741], [8.133, 3.237, 19.686], [6.375, 9.896, 20.345], [3.909, 8.191, 18.769], [5.154, 8.177, 20.897], [2.619, 4.661, 20.798], [7.65, 8.275, 20.767], [6.361, 9.94, 22.531], [2.37, 6.43, 24.136], [7.849, 9.724, 18.734], [1.597, 6.354, 20.557], [9.317, 4.553, 18.782], [10.206, 1.178, 23.036], [9.1, 1.227, 19.25], [7.612, 9.931, 24.12], [2.521, 8.27, 20.296], [1.115, 9.931, 22.555], [5.061, 4.123, 16.806], [2.275, 10.039, 18.313], [2.37, 2.928, 24.135], [0.028, 7.943, 20.826], [10.203, 4.678, 23.038], [7.67, 0.991, 20.629], [7.611, 6.431, 24.122], [2.37, 9.93, 24.136], [9.088, 9.929, 22.739], [9.51, 7.988, 17.377], [10.288, 9.999, 19.226], [6.363, 2.929, 22.533], [1.363, 3.022, 20.335], [2.506, 0.706, 15.322], [5.678, 4.664, 20.781], [7.611, 2.927, 24.122], [3.519, 8.18, 24.552], [4.95, 4.682, 23.016], [6.81, 2.945, 16.896], [6.486, 6.597, 20.426], [1.116, 2.924, 22.554], [3.834, 2.931, 22.737], [9.122, 8.225, 19.374], [7.066, 0.974, 13.442], [5.271, 6.703, 18.82], [4.949, 8.184, 23.014], [4.951, 1.182, 23.016], [5.65, 2.574, 18.633], [1.075, 8.182, 24.513], [8.757, 4.677, 24.554], [2.437, 1.316, 20.274], [10.204, 8.18, 23.038], [0.041, 4.882, 20.585], [8.271, 6.249, 19.367], [5.028, 9.816, 18.801], [1.075, 1.182, 24.513], [8.761, 1.177, 24.554], [8.989, 7.897, 12.972], [9.089, 6.43, 22.744], [3.518, 4.682, 24.551], [10.445, 2.756, 18.873], [7.274, 8.471, 16.016], [8.402, 6.346, 15.889], [7.556, 4.846, 14.29], [1.078, 8.261, 12.094], [5.772, 2.298, 12.544], [10.488, 1.268, 20.965], [4.314, 4.655, 18.94], [4.825, 5.316, 14.568], [3.35, 8.307, 16.803], [10.402, 0.028, 16.577], [10.364, 5.945, 14.636], [1.762, 9.491, 16.396], [6.064, 4.11, 13.273], [0.483, 6.984, 13.183], [6.67, 2.307, 14.993], [8.384, 0.214, 14.757], [8.088, 1.464, 17.457], [4.566, 4.783, 12.066], [2.341, 3.627, 18.382], [3.834, 1.233, 18.559], [8.574, 9.733, 16.446], [9.624, 5.357, 12.206], [9.69, 3.743, 13.852], [2.671, 5.177, 16.24]]}, "structure_after_r2SCAN": {"cell_angstrom": [10.5, 10.5, 30.0], "elements": "Si Si Si O O Si O Si O O O O O Si O Si O Si O O O Si O O Si O O O O O Si Si Si O Si Si O Si O O O O Si O Si O O O O O Si Si O O O Si Si O O O Si O O Si O O O O O O O O Hf O O O Hf O O O O O O O O O O O Hf Hf O O O O Hf O Hf Hf Hf Hf Hf O O O O Hf O Hf O Hf Hf O O O O Hf O O Hf O Hf Hf Hf O O Hf Hf O Hf Hf O O O O Hf O O O O O O O O O O Ca O O O O Ca O O O O U U U O O O O O Ca U O Ca O", "tags": "100000100111101010100010000011111100110000011010001111111110111101101000122212212212222111111221112121211212122211211122211221112212212111221221111111111111111111111111", "positions_angstrom": [[3.858, 6.243, 12.06], [4.351, 6.326, 9.028], [2.448, 8.462, 8.179], [2.838, 4.144, 6.339], [7.627, 9.33, 5.481], [5.653, 1.527, 7.928], [5.16, 0.77, 9.242], [7.677, 0.293, 6.175], [6.146, 0.677, 6.609], [0.653, 5.643, 17.539], [6.957, 8.464, 11.183], [3.674, 6.447, 10.472], [8.665, 2.074, 12.551], [7.079, 5.138, 6.281], [2.507, 6.137, 12.921], [1.261, 4.443, 6.588], [0.691, 6.026, 10.235], [0.442, 7.311, 6.529], [4.437, 9.5, 10.978], [1.574, 8.473, 6.795], [0.241, 3.421, 5.787], [9.214, 2.897, 6.104], [9.525, 4.056, 10.046], [8.537, 1.519, 5.444], [8.112, 7.9, 6.111], [5.745, 7.101, 8.869], [7.882, 7.853, 7.732], [10.353, 6.924, 7.98], [1.532, 3.421, 10.644], [1.174, 2.991, 14.685], [0.177, 7.413, 9.518], [9.405, 1.12, 11.466], [8.536, 8.601, 11.583], [9.531, 8.252, 10.335], [7.291, 6.694, 8.721], [4.309, 4.074, 7.017], [5.957, 9.828, 13.131], [4.253, 4.732, 15.459], [3.362, 9.729, 8.527], [4.557, 2.524, 7.329], [8.149, 4.062, 5.719], [8.451, 0.153, 7.593], [8.473, 1.536, 8.462], [8.67, 10.218, 11.931], [3.892, 0.002, 9.838], [7.405, 5.312, 7.873], [1.404, 8.442, 9.412], [3.285, 7.091, 8.093], [7.002, 2.208, 8.531], [9.685, 7.836, 5.677], [5.541, 8.808, 11.947], [8.643, 5.039, 11.015], [8.065, 6.268, 10.088], [2.777, 1.05, 10.348], [2.7, 2.07, 12.73], [2.559, 2.334, 14.347], [1.898, 1.971, 11.335], [9.065, 1.251, 9.915], [1.246, 8.535, 14.869], [4.376, 4.826, 8.452], [2.212, 5.329, 17.488], [7.307, 4.424, 11.679], [2.855, 6.551, 18.445], [0.592, 4.442, 9.766], [0.984, 4.418, 8.208], [0.493, 1.212, 11.663], [4.876, 7.442, 12.512], [9.368, 2.627, 7.702], [3.862, 3.39, 14.597], [7.318, 6.586, 5.546], [1.026, 5.926, 5.951], [5.529, 4.662, 6.091], [1.707, 10.369, 20.172], [4.195, 6.716, 22.545], [6.682, 1.47, 24.304], [4.195, 10.216, 22.547], [6.796, 2.96, 20.292], [6.725, 6.716, 22.348], [1.478, 6.712, 22.368], [8.335, 4.703, 17.001], [6.681, 4.967, 24.302], [3.883, 1.462, 24.365], [5.507, 1.403, 20.71], [9.122, 8.464, 24.368], [1.437, 4.963, 24.325], [6.682, 8.472, 24.298], [9.452, 3.209, 22.553], [8.54, 3.533, 19.594], [6.676, 10.186, 20.154], [4.21, 8.471, 18.629], [5.471, 8.457, 20.691], [2.976, 4.938, 20.616], [7.968, 8.581, 20.616], [6.724, 10.223, 22.344], [2.734, 6.713, 23.948], [8.079, 9.908, 18.494], [1.93, 6.608, 20.384], [9.612, 4.872, 18.558], [10.569, 1.461, 22.848], [9.496, 1.605, 19.09], [7.975, 10.214, 23.932], [2.85, 8.531, 20.175], [1.479, 10.214, 22.367], [5.29, 4.271, 16.605], [2.606, 10.188, 18.203], [2.734, 3.212, 23.948], [0.371, 8.238, 20.641], [10.566, 4.961, 22.85], [8.008, 1.248, 20.379], [7.975, 6.714, 23.935], [2.734, 10.213, 23.948], [9.451, 10.212, 22.551], [9.806, 8.325, 17.241], [10.547, 10.298, 19.04], [6.726, 3.212, 22.345], [1.714, 3.316, 20.151], [2.926, 0.995, 15.262], [6.031, 4.945, 20.586], [7.974, 3.21, 23.934], [3.882, 8.463, 24.364], [5.313, 4.966, 22.829], [7.114, 3.148, 16.614], [6.816, 6.882, 20.24], [1.479, 3.207, 22.366], [4.197, 3.214, 22.549], [9.431, 8.488, 19.255], [7.156, 0.85, 13.432], [5.63, 6.996, 18.617], [5.312, 8.467, 22.826], [5.314, 1.466, 22.828], [6.062, 2.824, 18.418], [1.438, 8.465, 24.325], [9.121, 4.96, 24.366], [2.766, 1.595, 20.022], [10.568, 8.464, 22.85], [0.389, 5.147, 20.45], [8.601, 6.536, 19.241], [5.333, 10.094, 18.61], [1.438, 1.465, 24.325], [9.124, 1.46, 24.367], [8.924, 7.847, 12.963], [9.452, 6.713, 22.556], [3.881, 4.965, 24.363], [10.798, 3.098, 18.66], [7.526, 8.66, 15.835], [8.062, 6.457, 15.365], [7.588, 4.303, 14.5], [1.049, 8.276, 12.12], [5.922, 2.165, 12.421], [10.848, 1.574, 20.764], [4.694, 4.93, 18.755], [5.215, 5.554, 14.44], [3.644, 8.564, 16.572], [10.874, 0.206, 16.311], [10.292, 6.012, 14.67], [2.062, 9.707, 16.193], [6.003, 3.941, 13.224], [0.51, 7.019, 13.244], [6.609, 1.997, 15.005], [8.673, 0.216, 14.643], [8.493, 1.733, 17.234], [4.593, 4.758, 12.047], [2.698, 3.931, 18.205], [4.155, 1.506, 18.278], [8.801, 9.953, 16.42], [9.65, 5.347, 12.248], [9.821, 3.7, 13.871], [2.956, 5.475, 16.054]]}, "run_times": ["melt and quench of 2 cells with the learned potential PET-MAD, 64 runs (168 atoms): 3,967 to 7,503 s each on 4 vCPUs (AMD EPYC).", "r²SCAN relaxation, 128 runs (168 atoms): 435 to 2,648 s each on 16 vCPUs (AMD EPYC, Intel Xeon).", "HSE06 single point, 4 runs (168 atoms): 721 to 2,052 s each on 16 vCPUs (AMD EPYC, Intel Xeon)."]}